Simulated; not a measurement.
{"formula": "LaB6", "space_group": "Pm-3m", "property": "the elastic constants, and the bulk, shear and Young's moduli, in HSE06+D3", "method": {"name": "small strains in HSE06, starting from the crystal as relaxed in HSE06+D3", "program": "dft", "run_in": "HSE06+D3", "as_run": ["The DFT code strained the relaxed crystal in HSE06+D3. Its stresses are corrected for a coarse k-mesh by runs of r²SCAN+rVV10. r²SCAN has next to no gap there, so that correction is rough."], "in_general": "The crystal is relaxed in HSE06, with D3 dispersion if its ground state is in HSE06+D3 or has layers, chains or molecules, and strained slightly along each independent direction, in its magnetic order. Each cell's atoms are relaxed on a coarse k-mesh, and r²SCAN's change of stress on a fine one corrects for that, except in magnetic, correlated or nearly gapless insulators. The moduli are Hill's means at 0 K. The DFT code relaxes the crystal and each strained cell's atoms, and gives the stresses. Our own scripts combine them and fit the constants."}, "caution": "Some of these results are doubtful; see the notes after them.", "structure": {"cell": {"a": 4.102}, "sites": [["La", "1a", 0, 0, 0], ["B", "6f", 0.2001, 0.5, 0.5]], "relaxed_in": "HSE06+D3", "starting_structure": "a measured one from the Crystallography Open Database"}, "values": {"bulk_modulus_in_HSE06+D3_in_GPa": 191, "shear_modulus_in_HSE06+D3_in_GPa": 145, "Young's_modulus_in_HSE06+D3_in_GPa": 346}, "notes_on_the_results": {"notes": ["The DFT code strained the relaxed crystal in HSE06+D3. Its stresses are corrected for a coarse k-mesh by runs of r²SCAN+rVV10. r²SCAN has next to no gap there, so that correction is rough.", "Elastic constants in GPa (atoms relaxed under strains of about 2%): C₁₁ = 523, C₁₂ = 25.1, C₄₄ = 98.9.", "A polycrystal, by Hill's mean: bulk modulus 191 GPa, shear modulus 145 GPa, Young's modulus 346 GPa, Poisson's ratio 0.20.", "With 500 k-points on the coarse mesh in place of 256, the bulk and shear moduli are 191 and 146 GPa, and single strains' stiffnesses move by up to 2%.", "Held at the hybrid's lattice and not its own, and with its atoms relaxed, r²SCAN+rVV10 gives a bulk modulus of 205 GPa and a shear modulus of 153 GPa."], "on_the_method": {"caveats": ["With 500 k-points on the coarse mesh in place of 256, the bulk and shear moduli are 191 and 146 GPa, and single strains' stiffnesses move by up to 2%."]}}, "run_times": {"this_calculation": ["r²SCAN+rVV10 relaxation in a fixed cell for the elastic constants, 3 runs (7 atoms, 17×17×17 k-mesh): from 8 s (3 steps) to 31 s (5 steps) on 16 vCPUs (AMD EPYC), summing to 60 s.", "HSE06+D3 relaxation in a fixed cell for the elastic constants, 2 runs (7 atoms, 256 k-points, 3 steps): 39 to 42 s each on 16 vCPUs (AMD EPYC).", "r²SCAN+rVV10 single point for the elastic constants, 4 runs (7 atoms): from 3 s (256 k-points) to 4 s (500 k-points) on 4 vCPUs (AMD EPYC), summing to 15 s.", "r²SCAN+rVV10 single point for the elastic constants, 2 runs (7 atoms, 17×17×17 k-mesh): 5 s each on 16 vCPUs (AMD EPYC).", "HSE06+D3 single point for the elastic constants, 2 runs (7 atoms, 500 k-points): 50 to 64 s each on 16 vCPUs (AMD EPYC).", "Together these used 72 vCPU-minutes."]}}